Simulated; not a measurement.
{"formula": "Ti4C2SbS", "space_group": "P-6m2", "property": "plasma frequency and Fermi velocity", "method": {"name": "r²SCAN", "program": "The DFT code and BoltzTraP2 26.3.1", "known_error": "In our tests on 28 metals, its plasma frequencies missed the measured ones by 13% in the median and were mostly too high, most of all in the magnets Fe and FeSn, at 1.7 and 2.6 times the measured."}, "notes": ["BoltzTraP2 interpolated the bands from 176 irreducible k-points. The sums over the Fermi surface are at 300 K, without spin–orbit coupling. The plasma frequency is Drude's, unscreened. All electrons are taken to have one mean free path λ, which isn't calculated. Correlations that make electrons heavier are left out."], "structure": {"cell": {"a": 3.216, "c": 12.224}, "sites": [["Ti", "2g", 0, 0, 0.3616], ["Ti", "2h", "1/3", "2/3", 0.1818], ["C", "2i", "2/3", "1/3", 0.2699], ["Sb", "1a", 0, 0, 0], ["S", "1d", "1/3", "2/3", 0.5]], "relaxed_in": "r²SCAN", "starting_structure": "a calculated one from the Open Quantum Materials Database"}, "values": {"plasma_frequency_eV": 3.91, "rms_fermi_velocity_1e5_m_per_s": 4.34, "resistivity_times_mean_free_path_1e-16_ohm_m2": 15.7, "lowest_plasma_frequency_eV": 2.67, "highest_plasma_frequency_eV": 4.4, "resistivity_times_mean_free_path_along_best_axis_1e-16_ohm_m2": 12.4, "resistivity_times_mean_free_path_along_worst_axis_1e-16_ohm_m2": 33.7}, "ground_state": {"method": "r²SCAN", "program": "dft", "energy_above_hull_meV_per_atom": 8, "magnetic_order": "none"}, "notes_on_the_results": {"notes": ["The plasma frequency is 4.40 eV in the ab plane and 2.67 along c, with a root mean square of 3.91. On their own k-mesh, these sums have 0.43 states per eV and atom at the Fermi level.", "The resistivity times λ is 12.4 × 10⁻¹⁶ Ω m² in the ab plane and 33.7 along c, with a harmonic mean of 15.7."]}, "run_times": {"this_property": ["r²SCAN single point with band energies, 2 runs (8 atoms, 576 k-points): 20 s (bands at 72 k-points) and 24 s (bands at 176 k-points) on 4 vCPUs (AMD EPYC).", "r²SCAN single point with band energies (8 atoms, 576 k-points, bands at 320 k-points): 14 s on 16 vCPUs (AMD EPYC).", "BoltzTraP2, band interpolation and Boltzmann transport, 2 runs (8 atoms, 6 bands): 5 s (72 irreducible k-points) and 5 s (176 irreducible k-points) on 4 vCPUs (AMD EPYC).", "Together these used 7.3 vCPU-minutes."]}}